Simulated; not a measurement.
{"formula": "Ti2FeNiPt2Ga2", "space_group": "P-4m2", "property": "magnetocrystalline anisotropy and orbital moments", "method": {"name": "r²SCAN with spin–orbit coupling, in the projected form, by second variation, summed by tetrahedra", "program": "dft", "known_error": "On 20 ferromagnetic metals in our tests, given their measured structures and orders, it had the measured easy direction for 16 and the anisotropy constant within a factor of two for 10, but another order can reverse its sign. r²SCAN has no unique form for spins that can tilt. On 60 random magnets with small cells, in the DFT code but with smearing, older PAW data and coarser k-meshes, the spin–orbit part in its multicollinear form, which we trust less, differed from the projected form's by a median of 21%, and had the other sign for 6. In the projected form, second variation came within 10% of self-consistent runs for 56 of the 58 of those that had both."}, "notes": ["In the calculated order, spins are opposed in all of the Fe–Fe pairs at 4.28 Å and in none at 6.06 Å. The real crystal's pattern can be another.", "With so heavy an element, second variation can be a third off a self-consistent result.", "The anisotropy is for 0 K, and includes the dipolar energy. We haven't tested the orbital moments against measurements.", "An element's sites are numbered as they come in the structure.", "The remaining notes are on the crystal's structure and ground state.", "r²SCAN puts the magnetic metals Cr, Fe and Co too low in energy beside many of their compounds, so one that has been made can seem unstable, most of all where that element is among its competing phases.", "r²SCAN can give a metal moments that are too large, or that the real one lacks, and can choose the wrong order."], "structure": {"cell": {"a": 4.284, "c": 6.088}, "sites": [["Ti", "2g", 0, 0.5, 0.2504], ["Fe", "1a", 0, 0, 0], ["Ni", "1c", 0.5, 0.5, 0.5], ["Pt", "1b", 0.5, 0.5, 0], ["Pt", "1d", 0, 0, 0.5], ["Ga", "2g", 0, 0.5, 0.7498]], "relaxed_in": "r²SCAN", "starting_structure": "a calculated one from the Open Quantum Materials Database"}, "values": {"anisotropy_constant_MJ_per_m3": -0.31, "anisotropy_energy_meV_per_magnetic_atom": -0.21, "easy_plane_at_right_angles_to": "c", "direction_is_clear_of_the_k_point_error": true, "orbital_moments_μB": {"spins along c": {"Fe": 0.024, "Pt2": 0.004}, "spins along a": {"Fe": 0.025, "Pt2": 0.014}}}, "ground_state": {"method": "r²SCAN", "program": "dft", "energy_above_hull_meV_per_atom": 43, "magnetic_order": "antiferromagnetic"}, "notes_on_the_results": {"notes": ["Spin–orbit coupling is added to the collinear state by second variation. In r²SCAN the spin moments within atomic spheres are Fe ±2.29, Pt2 ±0.05 μB.", "The spins lie in the plane at right angles to c. Along c they cost 0.215 meV per magnetic atom more, so K = −0.308 MJ/m³, to within about 0.086 from the k-points and how they are summed.", "In meV per magnetic atom, the energy along a less that along c is made of −0.177 from spin–orbit coupling in second variation with smearing, −0.046 from removing the smearing and +0.008 from the dipolar fields between the atoms (without a sample's shape). Half the change in each element's spin–orbit energy is Ti +0.022, Fe +0.035, Ni −0.021, Pt −0.204, Ga −0.012. That splits what two elements cause together equally between them, and would add up to the first part if second order were exact.", "Orbital moments are means over a site's atoms, projected on orthogonalised (Löwdin) atomic orbitals, in second variation, and positive where parallel to the atom's spin.", "The dipolar part is summed over the spin density of the run without spin–orbit coupling. It leaves out each atom's field on itself, taking an atom to be all the points that lie nearest to it.", "In its projected form, r²SCAN sees the spin density only along the direction that is being tested, so a tilt of the spins away from that direction has no exchange field.", "The finest k-mesh has 5,832 points. The directions' energies are summed on it by tetrahedra, which have no smearing but converge more slowly with the k-mesh. The density, the spin and orbital moments and the elements' shares have a Gaussian smearing of 0.1 eV. The PAW data and the cutoff, of 627 eV, are the defaults of the DFT code."]}, "run_times": {"this_property": ["r²SCAN single point (16 atoms, 216 k-points, spin-polarised): 40 s on 8 vCPUs (Intel Xeon).", "NumPy and SciPy, dipolar sum over the spin density: 8 s on 8 vCPUs (Intel Xeon).", "r²SCAN single point with force-theorem magnetic anisotropy, continued from the converged state, 2 runs (16 atoms, 216 k-points, spin-polarised): 8.3 min (1,728-point k-mesh for the non-self-consistent bands) and 19 min (5,832-point k-mesh for the non-self-consistent bands) on 8 vCPUs (Intel Xeon).", "Together these used 3.8 vCPU-hours."]}}